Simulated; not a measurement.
{"formula": "CdSiP2", "space_group": "I-42d", "property": "phonon spectrum", "method": {"name": "harmonic phonons by finite displacements in r²SCAN", "program": "The DFT code for the forces and phonopy 4.13 for the interpolation, with our own scripts for the force constants and sums", "known_error": "In our tests of r²SCAN on insulators without moments, the highest optical frequency at Γ, without any longitudinal shift, was typically 1.3% from the measured one (91 crystals) and the entropy at 298 K 1.2% (62), with nine in ten within about 6 and 4%, but one soft polar mode was 30% too low."}, "notes": ["The force constants are from frozen waves at 4 distinct wavevectors, on a superlattice that is at least 11 Å across.", "The LO–TO splitting is from Born charges and ε∞ found by perturbation theory with r²SCAN.", "The optical frequencies at Γ are without the shift of the longitudinal modes.", "The sums over the modes are given whether or not the crystal survives to each temperature, and leave out anharmonicity and thermal expansion.", "An instability between the calculated wavevectors could be missed, as could a weak one to a uniform strain.", "The Debye temperature is that of a Debye spectrum with the same mean frequency, and can lie far from the usual one, which rests on the sound waves.", "The dispersion's lines are in the reciprocal axes of the conventional cell, and run from Γ up to the wave that doubles the primitive cell. A point with * is interpolated, which is least sure for the lowest branches, and can make a real mode imaginary. At ζ = 0 the longitudinal modes have their shift for that direction.", "Wavevectors q are in the reciprocal axes of the conventional cell.", "The remaining notes are on the crystal's structure and ground state.", "The gap in r²SCAN is typically 20 to 30% too narrow, by our tests."], "structure": {"cell": {"a": 5.696, "c": 10.476}, "sites": [["Cd", "4a", 0, 0, 0], ["Si", "4b", 0, 0, 0.5], ["P", "8d", 0.2963, 0.25, 0.125]], "relaxed_in": "r²SCAN", "starting_structure": "a calculated one from the Open Quantum Materials Database"}, "values": {"has_imaginary_modes": false, "highest_frequency_cm-1": 503, "optical_frequencies_at_gamma_cm-1": [69, 69, 88, 110, 154, 154, 250, 250, 279, 279, 295, 296, 315, 322, 382, 442, 447, 447, 478, 478, 478], "highest_longitudinal_frequency_at_gamma_cm-1": 503, "frequencies_at_zone_boundary_cm-1": {"q = (0, 0, 1)": [58, 58, 74, 74, 77, 77, 152, 152, 212, 212, 250, 250, 274, 274, 295, 295, 357, 357, 471, 471, 476, 476, 480, 480], "q = (1/2, 1/2, 0)": [59, 59, 68, 68, 81, 81, 154, 154, 206, 206, 259, 259, 280, 280, 298, 298, 362, 362, 456, 456, 470, 470, 482, 482], "q = (1/2, 0, 1/2)": [62, 65, 72, 86, 87, 101, 143, 161, 192, 214, 242, 255, 258, 290, 305, 308, 339, 370, 437, 456, 466, 476, 489, 489]}, "dispersion_cm-1": {"(ζ, 0, 0)": {"ζ = 0": [0, 0, 0, 69, 70, 88, 110, 154, 159, 250, 252, 279, 284, 295, 296, 315, 322, 382, 442, 447, 449, 478, 478, 503], "ζ = 1/4*": [44, 48, 70, 72, 78, 90, 121, 156, 157, 236, 248, 268, 277, 299, 302, 313, 327, 376, 440, 449, 454, 473, 484, 500], "ζ = 1/2*": [59, 70, 71, 79, 95, 105, 144, 161, 176, 220, 242, 258, 261, 290, 305, 305, 341, 368, 443, 452, 465, 475, 485, 494], "ζ = 3/4*": [61, 67, 74, 75, 84, 87, 153, 158, 208, 214, 245, 250, 265, 276, 298, 301, 352, 361, 460, 465, 475, 476, 478, 486], "ζ = 1": [58, 58, 74, 74, 77, 77, 152, 152, 212, 212, 250, 250, 274, 274, 295, 295, 357, 357, 471, 471, 476, 476, 480, 480]}, "(ζ, ζ, 0)": {"ζ = 0": [0, 0, 0, 69, 70, 88, 110, 154, 159, 250, 252, 279, 284, 295, 296, 315, 322, 382, 442, 447, 449, 478, 478, 503], "ζ = 1/8*": [33, 36, 55, 70, 73, 88, 115, 156, 157, 242, 250, 274, 277, 297, 302, 315, 325, 379, 441, 450, 450, 476, 479, 502], "ζ = 1/4*": [56, 60, 64, 71, 90, 95, 130, 155, 161, 229, 248, 266, 271, 293, 306, 314, 333, 375, 442, 452, 457, 476, 482, 496], "ζ = 3/8*": [59, 62, 70, 73, 80, 89, 145, 160, 181, 219, 254, 262, 272, 285, 301, 307, 348, 371, 449, 455, 462, 478, 483, 485], "ζ = 1/2": [59, 59, 68, 68, 81, 81, 154, 154, 206, 206, 259, 259, 280, 280, 298, 298, 362, 362, 456, 456, 470, 470, 482, 482]}, "(0, 0, ζ)": {"ζ = 0": [0, 0, 0, 69, 69, 88, 112, 154, 154, 250, 250, 279, 279, 295, 312, 315, 322, 382, 442, 447, 447, 478, 478, 501], "ζ = 1/4*": [24, 24, 41, 70, 70, 86, 116, 153, 153, 251, 251, 278, 278, 295, 306, 308, 327, 380, 447, 450, 450, 478, 478, 500], "ζ = 1/2*": [44, 44, 66, 71, 71, 82, 136, 152, 152, 251, 251, 276, 276, 283, 293, 303, 335, 375, 458, 458, 458, 478, 478, 496], "ζ = 3/4*": [56, 56, 73, 74, 74, 77, 152, 152, 172, 250, 250, 250, 275, 275, 293, 298, 346, 367, 466, 466, 470, 477, 477, 489], "ζ = 1": [58, 58, 74, 74, 77, 77, 152, 152, 212, 212, 250, 250, 274, 274, 295, 295, 357, 357, 471, 471, 476, 476, 480, 480]}}, "density_of_states": {"bin_width_cm-1": 40, "percent_of_modes": [0, 17, 8, 8, 4, 4, 13, 12, 4, 4, 0, 17, 7]}, "mean_frequency_cm-1": 264, "mean_frequency_by_element_cm-1": {"Cd": 101, "Si": 350, "P": 303}, "debye_temperature_of_the_mean_frequency_K": 507, "widest_gap_cm-1": 55, "branch_groups": [{"branches": 16, "range_cm-1": [0, 315], "kinetic_energy_percent": {"P": 47, "Cd": 37, "Si": 16}}, {"branches": 2, "range_cm-1": [322, 382], "kinetic_energy_percent": {"P": 95}}, {"branches": 6, "range_cm-1": [437, 503], "kinetic_energy_percent": {"Si": 56, "P": 44}}], "zero_point_energy_meV_per_atom": 49.1, "vibrational_free_energy_meV_per_atom": {"50 K": 49, "100 K": 46, "200 K": 32, "298 K": 9, "600 K": -101, "1000 K": -304}, "vibrational_entropy_J_per_K_mol_atoms": {"50 K": 3.0, "100 K": 8.4, "200 K": 18.5, "298 K": 26.3, "600 K": 42.3, "1000 K": 54.7}, "isochoric_heat_capacity_J_per_K_mol_atoms": {"50 K": 5.3, "100 K": 10.8, "200 K": 18.1, "298 K": 21.2, "600 K": 23.9, "1000 K": 24.6}, "isochoric_specific_heat_at_298_K_J_per_g_K": 0.419, "mean_on_site_force_constant_N_per_m": {"Cd": 96, "Si": 236, "P": 192}, "rms_displacement_along_one_axis_at_298_K_Å": {"Cd": 0.108, "Si": 0.081, "P": 0.086}, "rms_displacement_along_one_axis_at_0_K_Å": {"Cd": 0.044, "Si": 0.048, "P": 0.048}, "rms_displacement_by_axis_at_298_K_Å": {"Cd": {"c": 0.114, "perpendicular to c": 0.105}, "Si": {"c": 0.081, "perpendicular to c": 0.081}, "P": {"c": 0.09, "perpendicular to c": 0.084}}}, "measured": ["Measured: Debye temperature 282 K (chalcopyrite).", "Measured: standard entropy 122.2 J/(mol K)."], "ground_state": {"method": "r²SCAN", "program": "dft", "energy_above_hull_meV_per_atom": 0, "magnetic_order": "none"}, "notes_on_the_results": {"notes": ["The zone's boundary is listed only where a wave doubles the cell. The softest mode there has 85% of its kinetic energy on Cd and 15% on P, and moves the atoms mostly perpendicular to c. Cd moves furthest."]}, "run_times": {"this_property": ["r²SCAN single point, 9 runs (8 atoms, 128 k-points): 15 to 31 s each on 4 vCPUs (Intel Xeon), summing to 3.6 min.", "r²SCAN single point, 23 runs (16 atoms, 64 k-points): 9 to 55 s each on 16 vCPUs (Intel Xeon), summing to 5.7 min.", "r²SCAN DFPT permittivity and Born charges with their ground state (8 atoms, 5×5×5 k-mesh, 6×6×6 k-mesh for the field's response in a reduced basis): 2.0 min on 16 vCPUs (Intel Xeon).", "phonopy, phonon spectrum and thermal properties from given force constants (8 atoms): 3 s on 4 vCPUs (AMD EPYC).", "phonopy, phonon density of states from given force constants (8 atoms): 2 s on 4 vCPUs (AMD EPYC).", "phonopy, phonon dispersion from given force constants (8 atoms): 2 s on 4 vCPUs (AMD EPYC).", "Together these used 2.3 vCPU-hours."]}}